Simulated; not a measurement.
{"formula": "Li2GeO3", "space_group": "Cmc2_1", "property": "the elastic constants, and the bulk, shear and Young's moduli", "method": {"name": "small strains, starting from the crystal as relaxed in BLYP", "program": "our DFT code", "run_in": "BLYP", "as_run": ["Our DFT code strained the relaxed crystal, in BLYP."], "in_general": "The cell is strained slightly along each independent direction, its atoms are relaxed, and the elastic constants are read from the stresses, in the ground state's own method and magnetic order. The moduli are Hill's means for a dense polycrystal at 0 K. They say how a perfect crystal gives at first, and nothing of when it yields or breaks. Our DFT code, VASP or ABINIT gives the forces and stresses, and our own scripts fit the constants to them. Outside our DFT code they also relax the atoms, and they correct VASP's stress for its cutoff."}, "notes": ["Our DFT code strained the relaxed crystal, in BLYP."], "structure": {"cell": {"a": 9.728, "b": 5.561, "c": 4.987}, "sites": [["Li", "8b", 0.1764, 0.1559, 0], ["Ge", "4a", 0, 0.3211, 0.4846], ["O", "4a", 0, 0.3661, 0.8531], ["O", "8b", 0.1536, 0.1811, 0.3926]], "relaxed_in": "BLYP", "starting_structure": "a measured one from the Crystallography Open Database"}, "values": {"bulk_modulus_in_GPa": 64, "shear_modulus_in_GPa": 43, "Young's_modulus_in_GPa": 105}, "notes_on_the_results": {"notes": ["Elastic constants in GPa (atoms relaxed under strains of about 1%, x along a and y in the plane of a and b): C₁₁ = 123, C₁₂ = 34.7, C₁₃ = 36.2, C₂₂ = 113, C₂₃ = 35.6, C₃₃ = 130, C₄₄ = 50.7, C₅₅ = 41.2, C₆₆ = 36.5.", "A polycrystal, by Hill's mean: bulk modulus 64.1 GPa, shear modulus 42.7 GPa, Young's modulus 105 GPa, Poisson's ratio 0.23."]}, "run_times": {"this_calculation": ["Our DFT code, BLYP relaxation in a fixed cell for the elastic constants, 7 runs (12 atoms, 144 k-points): from 33 s (2 steps) to 2.3 min (6 steps) on 4 vCPUs (Intel Xeon), summing to 8.2 min."]}}